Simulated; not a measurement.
{"series": "Monolayers with Sc on the site of a cation beside H as an adatom", "what_changes": "the host", "about": "These values are gathered from the members' own records, and the series may have further members that aren't given here. A pair of members is compared in the methods that have both. The methods disagree on it if two put it in opposite orders, each by more than any stated margin, and it's otherwise too close to tell if one is within that margin. Signs are counted likewise. A percentage is null where the mean size is within the margin. Agreement between methods doesn't show that they're right.", "quantities": [{"quantity": "the neutral defect's formation energy, with every element from its own phase, in eV", "methods_and_checks": ["Plane-wave DFT, of single defects or pairs in free-standing monolayers, in cells of 72 to 252 sites at Γ, with no spin–orbit coupling. Each charge's lowest shape and spin was searched for, and charged cells are corrected to a lone defect. HSE06, r²SCAN+rVV10 and rev-vdW-DF2 are relaxed on their own lattices. The screened hybrid, whose exact exchange follows the sheet's screening, is a single point on HSE06's structure. X_Y is X on a site of Y, v a vacancy, ad an adatom and i an interstitial. The levels missed their lab check, by about 15% of the gap against 12 that were measured on substrates, and ordered those no better than chance. HSE06's type of doping was right in 24 of 26 cases. No formation energy was checked against a measurement."], "members": [{"member": "Sc_Mo–H_ad in MoS₂", "note": "At the charge 0 the same atoms were 0.1 eV lower as another defect, in HSE06, which isn't counted.", "HSE06": 0.74, "r²SCAN+rVV10": 0.39, "rev-vdW-DF2": 0.62}, {"member": "Sc_W–H_ad in WS₂", "note": "At the charge 0 the same atoms were 0.4 eV lower as another defect, in HSE06, which isn't counted.", "HSE06": 0.63, "r²SCAN+rVV10": 0.27, "rev-vdW-DF2": 0.49}, {"member": "Sc_W–H_ad in WSe₂", "note": "At the charge 0 the same atoms were 1.0 eV lower as another defect, in HSE06, which isn't counted.", "HSE06": 0.23, "r²SCAN+rVV10": -0.09, "rev-vdW-DF2": 0.11}, {"member": "Sc_Mo–H_ad in MoSe₂", "note": "At the charge 0 the same atoms were 0.8 eV lower as another defect, in HSE06, which isn't counted.", "HSE06": 0.51, "r²SCAN+rVV10": 0.25, "rev-vdW-DF2": 0.46}, {"member": "Sc_Mo–H_ad in MoTe₂", "note": "At the charge 0 the same atoms were 1.0 eV lower as another defect, in HSE06, which isn't counted.", "HSE06": -0.06, "r²SCAN+rVV10": -0.25, "rev-vdW-DF2": -0.05}], "agreement": {"margin": 0.1, "all methods": {"on_each_member's_sign": {"agree": 3, "disagree": 0, "too_close_to_tell": 2}, "on_each_pair's_order": {"agree": 9, "disagree": 0, "too_close_to_tell": 1}}, "r²SCAN+rVV10 against HSE06": {"on_each_member's_sign": {"agree": 3, "disagree": 0, "too_close_to_tell": 2}, "on_each_pair's_order": {"agree": 9, "disagree": 0, "too_close_to_tell": 1}, "mean_difference": -0.296, "mean_absolute_difference_as_percent_of_the_mean_size": 68.2, "mean_absolute_difference_in_changes_between_members_as_percent_of_their_mean_size": 21.5}, "rev-vdW-DF2 against HSE06": {"on_each_member's_sign": {"agree": 4, "disagree": 0, "too_close_to_tell": 1}, "on_each_pair's_order": {"agree": 9, "disagree": 0, "too_close_to_tell": 1}, "mean_difference": -0.084, "mean_absolute_difference_as_percent_of_the_mean_size": 20.3, "mean_absolute_difference_in_changes_between_members_as_percent_of_their_mean_size": 18.5}}}, {"quantity": "the (+1/0) level, in eV above the middle of each method's own gap", "methods_and_checks": ["Plane-wave DFT, of single defects or pairs in free-standing monolayers, in cells of 72 to 252 sites at Γ, with no spin–orbit coupling. Each charge's lowest shape and spin was searched for, and charged cells are corrected to a lone defect. HSE06, r²SCAN+rVV10 and rev-vdW-DF2 are relaxed on their own lattices. The screened hybrid, whose exact exchange follows the sheet's screening, is a single point on HSE06's structure. X_Y is X on a site of Y, v a vacancy, ad an adatom and i an interstitial. The levels missed their lab check, by about 15% of the gap against 12 that were measured on substrates, and ordered those no better than chance. HSE06's type of doping was right in 24 of 26 cases. No formation energy was checked against a measurement."], "members": [{"member": "Sc_Mo–H_ad in MoS₂", "note": "HSE06's gap is 2.22 eV. At the charge 0 the same atoms were 0.1 eV lower as another defect, in HSE06, which isn't counted.", "HSE06": -0.96, "screened hybrid": -0.95, "r²SCAN+rVV10": -0.97, "rev-vdW-DF2": -1.01}, {"member": "Sc_W–H_ad in WS₂", "note": "HSE06's gap is 2.36 eV. At the charge +1 the same atoms were 0.4 eV lower as another defect, in r²SCAN+rVV10's rough search, which isn't counted. At the charge 0 the same atoms were 0.4 eV lower as another defect, in HSE06, which isn't counted.", "HSE06": -1.11, "screened hybrid": -1.09, "r²SCAN+rVV10": -1.08, "rev-vdW-DF2": -1.11}, {"member": "Sc_W–H_ad in WSe₂", "note": "HSE06's gap is 2.08 eV. At the charge +1, r²SCAN+rVV10 has another shape or spin than HSE06, and rev-vdW-DF2 starts from that. At the charge +1 the same atoms were 1.0 eV lower as another defect, in r²SCAN+rVV10's rough search, which isn't counted. At the charge 0 the same atoms were 1.0 eV lower as another defect, in HSE06, which isn't counted.", "HSE06": -1.07, "screened hybrid": -1.04, "r²SCAN+rVV10": -1.0, "rev-vdW-DF2": -0.97}, {"member": "Sc_Mo–H_ad in MoSe₂", "note": "HSE06's gap is 1.98 eV. At the charge +1 the same atoms were 0.7 eV lower as another defect, in r²SCAN+rVV10's rough search, which isn't counted. At the charge 0 the same atoms were 0.8 eV lower as another defect, in HSE06, which isn't counted.", "HSE06": -0.89, "screened hybrid": -0.9, "r²SCAN+rVV10": -0.85, "rev-vdW-DF2": -0.99}, {"member": "Sc_Mo–H_ad in MoTe₂", "note": "HSE06's gap is 1.57 eV. At the charge 0 the same atoms were 1.0 eV lower as another defect, in HSE06, which isn't counted.", "HSE06": -0.72, "screened hybrid": -0.68, "r²SCAN+rVV10": -0.66, "rev-vdW-DF2": -0.68}], "agreement": {"margin": 0.1, "all methods": {"on_each_member's_sign": {"agree": 5, "disagree": 0}, "on_each_pair's_order": {"agree": 5, "disagree": 0, "too_close_to_tell": 5}}, "screened hybrid against HSE06": {"on_each_member's_sign": {"agree": 5, "disagree": 0}, "on_each_pair's_order": {"agree": 7, "disagree": 0, "too_close_to_tell": 3}, "mean_difference": 0.018, "mean_absolute_difference_as_percent_of_the_mean_size": 2.3, "mean_absolute_difference_in_changes_between_members_as_percent_of_their_mean_size": 12.5}, "r²SCAN+rVV10 against HSE06": {"on_each_member's_sign": {"agree": 5, "disagree": 0}, "on_each_pair's_order": {"agree": 7, "disagree": 0, "too_close_to_tell": 3}, "mean_difference": 0.038, "mean_absolute_difference_as_percent_of_the_mean_size": 4.4, "mean_absolute_difference_in_changes_between_members_as_percent_of_their_mean_size": 19.8}, "rev-vdW-DF2 against HSE06": {"on_each_member's_sign": {"agree": 5, "disagree": 0}, "on_each_pair's_order": {"agree": 5, "disagree": 0, "too_close_to_tell": 5}, "mean_difference": -0.002, "mean_absolute_difference_as_percent_of_the_mean_size": 6.1, "mean_absolute_difference_in_changes_between_members_as_percent_of_their_mean_size": 51.0}}}, {"quantity": "the (0/-1) level, in eV above the middle of each method's own gap", "methods_and_checks": ["Plane-wave DFT, of single defects or pairs in free-standing monolayers, in cells of 72 to 252 sites at Γ, with no spin–orbit coupling. Each charge's lowest shape and spin was searched for, and charged cells are corrected to a lone defect. HSE06, r²SCAN+rVV10 and rev-vdW-DF2 are relaxed on their own lattices. The screened hybrid, whose exact exchange follows the sheet's screening, is a single point on HSE06's structure. X_Y is X on a site of Y, v a vacancy, ad an adatom and i an interstitial. The levels missed their lab check, by about 15% of the gap against 12 that were measured on substrates, and ordered those no better than chance. HSE06's type of doping was right in 24 of 26 cases. No formation energy was checked against a measurement."], "members": [{"member": "Sc_Mo–H_ad in MoS₂", "note": "HSE06's gap is 2.22 eV. At the charge 0 the same atoms were 0.1 eV lower as another defect, in HSE06, which isn't counted.", "HSE06": -0.05, "screened hybrid": -0.03, "r²SCAN+rVV10": -0.01, "rev-vdW-DF2": -0.01}, {"member": "Sc_W–H_ad in WS₂", "note": "HSE06's gap is 2.36 eV. At the charge 0 the same atoms were 0.4 eV lower as another defect, in HSE06, which isn't counted. At the charge -1 the same atoms were 0.4 eV lower as another defect, in r²SCAN+rVV10's rough search, which isn't counted.", "HSE06": -0.15, "screened hybrid": -0.13, "r²SCAN+rVV10": -0.09, "rev-vdW-DF2": -0.1}, {"member": "Sc_W–H_ad in WSe₂", "note": "HSE06's gap is 2.08 eV. At the charge 0 the same atoms were 1.0 eV lower as another defect, in HSE06, which isn't counted. At the charge -1 the same atoms were 0.9 eV lower as another defect, in r²SCAN+rVV10's rough search, which isn't counted.", "HSE06": -0.26, "screened hybrid": -0.24, "r²SCAN+rVV10": -0.2, "rev-vdW-DF2": -0.18}, {"member": "Sc_Mo–H_ad in MoSe₂", "note": "HSE06's gap is 1.98 eV. At the charge 0 the same atoms were 0.8 eV lower as another defect, in HSE06, which isn't counted. At the charge -1 the same atoms were 0.6 eV lower as another defect, in r²SCAN+rVV10's rough search, which isn't counted.", "HSE06": -0.17, "screened hybrid": -0.15, "r²SCAN+rVV10": -0.12, "rev-vdW-DF2": -0.14}, {"member": "Sc_Mo–H_ad in MoTe₂", "note": "HSE06's gap is 1.57 eV. At the charge 0 the same atoms were 1.0 eV lower as another defect, in HSE06, which isn't counted. At the charge -1 the same atoms were 0.9 eV lower as another defect, in r²SCAN+rVV10's rough search, which isn't counted.", "HSE06": -0.13, "screened hybrid": -0.09, "r²SCAN+rVV10": -0.08, "rev-vdW-DF2": -0.09}], "agreement": {"margin": 0.1, "all methods": {"on_each_member's_sign": {"agree": 2, "disagree": 0, "too_close_to_tell": 3}, "on_each_pair's_order": {"agree": 2, "disagree": 0, "too_close_to_tell": 8}}, "screened hybrid against HSE06": {"on_each_member's_sign": {"agree": 3, "disagree": 0, "too_close_to_tell": 2}, "on_each_pair's_order": {"agree": 4, "disagree": 0, "too_close_to_tell": 6}, "mean_difference": 0.024, "mean_absolute_difference_as_percent_of_the_mean_size": 15.8, "mean_absolute_difference_in_changes_between_members_as_percent_of_their_mean_size": null}, "r²SCAN+rVV10 against HSE06": {"on_each_member's_sign": {"agree": 2, "disagree": 0, "too_close_to_tell": 3}, "on_each_pair's_order": {"agree": 4, "disagree": 0, "too_close_to_tell": 6}, "mean_difference": 0.052, "mean_absolute_difference_as_percent_of_the_mean_size": 34.2, "mean_absolute_difference_in_changes_between_members_as_percent_of_their_mean_size": null}, "rev-vdW-DF2 against HSE06": {"on_each_member's_sign": {"agree": 2, "disagree": 0, "too_close_to_tell": 3}, "on_each_pair's_order": {"agree": 2, "disagree": 0, "too_close_to_tell": 8}, "mean_difference": 0.048, "mean_absolute_difference_as_percent_of_the_mean_size": 31.6, "mean_absolute_difference_in_changes_between_members_as_percent_of_their_mean_size": null}}}]}